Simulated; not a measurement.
{"formula": "Na3LiMo2O8·6H2O", "space_group": "R3c", "property": "a calculation that gave no result", "of": {"calculation": "Bader's analysis"}, "method": {"name": "Bader's analysis, for the crystal as relaxed in r²SCAN", "program": "dft"}, "notes": ["The remaining notes are on the crystal's structure and ground state.", "In a wide-gap oxide of Ti, V, Nb, Ta, Mo or W, the gap in r²SCAN is typically 0 to 15% below the measured edge of absorption, by our tests."], "structure": {"cell": {"a": 8.668, "c": 30.86}, "sites": [["Na", "18b", 0.0369, 0.2599, 0], ["Li", "6a", 0, 0, 0.2642], ["Mo", "6a", 0, 0, 0.1467], ["Mo", "6a", 0, 0, 0.3988], ["O", "6a", 0, 0, 0.2029], ["O", "6a", 0, 0, 0.4559], ["O", "18b", 0.068, 0.2186, 0.3802], ["O", "18b", 0.1147, 0.414, 0.2055], ["O", "18b", 0.148, 0.4349, 0.4508], ["O", "18b", 0.1595, 0.4592, 0.2936], ["H", "18b", -0.0271, 0.4171, 0.0912], ["H", "18b", -0.0101, 0.3409, 0.5371], ["H", "18b", 0.0489, 0.4551, 0.4574], ["H", "18b", 0.1342, 0.4326, 0.2369]], "relaxed_in": "r²SCAN", "starting_structure": "a measured one from the Crystallography Open Database"}, "ground_state": {"method": "r²SCAN", "program": "dft", "energy_above_hull_meV_per_atom": 1, "magnetic_order": "none"}, "notes_on_the_results": {"notes": ["The DFT code has no result, since this run didn't finish."]}, "run_times": {"this_calculation": ["r²SCAN single point with Bader charges, stopped by an error, 3 runs (64 atoms, 108 k-points): 7.1 to 8.5 min each on 16 vCPUs (AMD EPYC), summing to 24 min."]}}